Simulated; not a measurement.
{"formula": "Pd6AuSn", "space_group": "P4/mmm", "property": "Mössbauer parameters", "of": {"nucleus": "119Sn"}, "method": {"name": "r²SCAN", "program": "dft", "known_error": "In our tests its isomer shifts missed 27 measured ones by 0.12 mm/s on average, and its splittings were typically a quarter off, and too large for tin(II)."}, "notes": ["The parameters are for atoms at rest. Velocities are for the γ ray of 23.87 keV. The splitting has the sign of eQVzz, for the excited level's tabulated quadrupole moment Q of −132 mb (Stone, IAEA, INDC(NDS)-0833, 2021).", "The isomer shift is against CaSnO₃ or SnO₂, from the density at the nucleus by a straight line that is fitted to the measured shifts of 27 sites. How well it ranks similar crystals hasn't been tested.", "Spin–orbit coupling is left out, which can move the gradients at and beside Au and Sn. In our tests it moved some heavy elements' by next to nothing, and Bi's in Bi₂Se₃ by over half."], "caution": "The crystal's structure or ground state is in some doubt; see the notes after the results.", "structure": {"cell": {"a": 4.046, "c": 7.705}, "sites": [["Pd", "1a", 0, 0, 0], ["Pd", "1b", 0, 0, 0.5], ["Pd", "4i", 0, 0.5, 0.2526], ["Au", "1c", 0.5, 0.5, 0], ["Sn", "1d", 0.5, 0.5, 0.5]], "relaxed_in": "r²SCAN", "starting_structure": "a calculated one from the Alexandria database"}, "values": {"sites": {"Sn": {"isomer_shift_mm_per_s": 1.46, "quadrupole_splitting_mm_per_s": 0.27, "Vzz_1e21_V_per_m2": -3.21, "asymmetry": 0, "Vzz_axis": "along c"}}}, "ground_state": {"method": "r²SCAN", "program": "dft", "energy_above_hull_meV_per_atom": 18, "magnetic_order": "none"}, "notes_on_the_results": {"notes": ["By Löwdin's projections, Sn's valence shell holds 1.33 s and 2.55 p electrons, of which the p orbital along the axis of Vzz holds 0.88 electrons, and the two across it 0.84 each on average. These counts move charge from anions to cations, so they compare only between sites with like neighbours, and to about 0.03 electron. In our tests an imbalance of under 0.2 electron followed the gradient poorly. In a few test crystals an s electron was worth about +3.6 mm/s of shift, and a p electron −0.4.", "The remaining notes are on the crystal's structure and ground state.", "Another structure of this formula, one built by analogy with a form of Pd₆AuCd, in space group C2/m, lies 18 meV per atom below the crystal."]}, "run_times": {"this_property": ["r²SCAN single point with electric field gradients (8 atoms, 3,150 k-points): 16 s on 16 vCPUs (AMD EPYC).", "r²SCAN single point with electric field gradients (8 atoms, 1,452 k-points): 24 s on 4 vCPUs (AMD EPYC).", "r²SCAN single point (8 atoms, 720 k-points): 35 s on 4 vCPUs (Intel Xeon).", "Together these used 8.2 vCPU-minutes."]}}